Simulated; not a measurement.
{"formula": "Ti10Ga6C", "space_group": "P-31m", "property": "electric field gradients and quadrupole couplings", "method": {"name": "r²SCAN", "program": "dft", "known_error": "In our tests on 74 crystals, none a known magnet or with a U, 83 quadrupole couplings lay typically 10% from the measured ones, but small ones can be far off, and in four salts with nearly degenerate d orbitals Fe's Mössbauer splittings were mostly 1.6 to 3 times too large."}, "notes": ["The gradients are for atoms at rest. Vzz is the tensor's principal value of largest size. A coupling is the size of eQVzz/h, for the isotope's tabulated quadrupole moment Q (Stone, IAEA, INDC(NDS)-0833, 2021). A site's number counts its element's sites in the structure's order.", "The gradients are those of the magnetic state, whose order, uneven filling of the orbitals or slight distortion can give a site a gradient or an asymmetry that the structure's symmetry forbids. Where it makes a site's atoms differ, the largest is given. An NQR line leaves out the hyperfine field of that order, which would split it.", "The remaining notes are on the crystal's structure and ground state.", "r²SCAN can give a metal moments that are too large, or that the real one lacks, and can choose the wrong order."], "caution": "Some of these results are doubtful; see the notes after them.", "structure": {"cell": {"a": 7.579, "c": 5.313}, "sites": [["Ti", "2c", "1/3", "2/3", 0], ["Ti", "2d", "1/3", "2/3", 0.5], ["Ti", "6k", 0.2311, 0, 0.2378], ["Ga", "6k", 0.399, 0, 0.7448], ["C", "1a", 0, 0, 0]], "relaxed_in": "r²SCAN", "starting_structure": "a guess, made by putting other elements into another crystal's structure, and relaxing or resizing it with learned potentials"}, "values": {"sites": {"Ti1": {"Vzz_1e21_V_per_m2": -3.2, "asymmetry": 0.0, "isotope": "49Ti", "quadrupole_coupling_size_MHz": 19.1, "highest_NQR_line_MHz": 4.09}, "Ti2": {"Vzz_1e21_V_per_m2": -3.71, "asymmetry": 0.0, "isotope": "49Ti", "quadrupole_coupling_size_MHz": 22.2, "highest_NQR_line_MHz": 4.75}, "Ti3": {"Vzz_1e21_V_per_m2": 3.16, "asymmetry": 0.56, "isotope": "49Ti", "quadrupole_coupling_size_MHz": 18.9, "highest_NQR_line_MHz": 3.91}, "Ga": {"Vzz_1e21_V_per_m2": 6.5, "asymmetry": 0.45, "Vzz_axis": "along c", "isotope": "69Ga", "quadrupole_coupling_size_MHz": 26.9, "highest_NQR_line_MHz": 13.9}, "C": {"Vzz_1e21_V_per_m2": -0.39, "asymmetry": 0.0}}}, "ground_state": {"method": "r²SCAN", "program": "dft", "energy_above_hull_meV_per_atom": 0, "magnetic_order": "antiferromagnetic"}, "notes_on_the_results": {"notes": ["By Löwdin's projections, Ga's p orbital along the axis of Vzz holds 0.84 electrons, and the two across it 0.97 each on average. These counts move charge from anions to cations, so they compare only between sites with like neighbours, and to about 0.03 electron. In our tests an imbalance of under 0.2 electron followed the gradient poorly.", "At Ti1, Ti2, Ti3 and C, a coarser mesh of k-points may change the gradient by up to a quarter, or by 0.04 × 10²¹ V/m² where it is small."]}, "run_times": {"this_property": ["r²SCAN single point with electric field gradients, 2 runs (17 atoms, spin-polarised): 70 s (490 k-points) and 2.0 min (768 k-points) on 16 vCPUs (AMD EPYC).", "r²SCAN single point (17 atoms, 384 k-points, spin-polarised): 1.7 min on 16 vCPUs (AMD EPYC).", "Together these used 77 vCPU-minutes."]}}